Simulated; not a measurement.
{"conductor": "CoSi (B20)", "space_group": "P2_13 (198)", "shape": "a free-standing wire along [111]", "atoms_in_the_bare_cut's_repeat": "Co16Si16", "nominal_diameter_nm_at_r²SCAN's_lattice": 0.75, "series": ["The wires of CoSi (B20) along [111]", "Conductors' bare wires of about 0.8 nm in diameter"], "about": "The ballistic conductance counts the channels that are open along the current, with the atoms at rest. It's the most that this perfect periodic structure could pass, with ideal contacts, and isn't a resistivity: a real line conducts far less once it's longer than a mean free path, and roughness can scatter its surface's states most.", "method": "Plane-wave PAW DFT in VASP, in r²SCAN, PBEsol and RPBE, at 450 eV, with the datasets Si and Co, about 11 Å of vacuum and no dipole correction. The structure is r²SCAN's, and in PBEsol and RPBE it's scaled evenly to that method's own bulk volume, without being relaxed again. The self-consistent run, which gives the work function, has a Gaussian smearing of 0.06 eV, and k-points that span 60 Å or more. In its fixed potential we took the bands and their slopes at 33 k-points in r²SCAN, on a mesh that is 3 times as fine near the Fermi level. Our own script then continued each level linearly across its cell of that mesh, found the chemical potential at 300 K, and averaged the number of open channels over the electrons' energies. The bulk's values are calculated likewise, along the same direction. The nominal diameter and cross-section are those of a cylinder that holds the conductor's atoms at the bulk's mean volume for an atom. The excess energy is at 0 K, over as much of the bulk crystal as its atoms make. 1 fΩ m² is 10⁻¹⁵ Ω m², and one quantum is 77.5 µS.", "structure_found_by": "Of the round cuts of about this diameter through the crystal, we took the one that breaks the fewest bonds for its girth and keeps near the formula, by a count of bonds and not by DFT. It keeps r²SCAN's bulk lattice along its axis, in the shortest repeat. PBEsol relaxed all its atoms, both as cut and from a shaken start with no symmetry. The shaken one ended no lower, to within 9 meV, so r²SCAN then relaxed the other. Longer repeats and other packings weren't searched, so it needn't be the lowest form, and a real wire might reconstruct or break up. r²SCAN's relaxation has 0.1 eV of smearing, and k-points that span 40 Å or more. With those it also tried a start with parallel moments and one with mixed signs. The cell is 1.489 eV lower with moments, so it was relaxed again with them, and the other methods start from those. Each method's final run also started from larger moments, whose state is taken, with no further relaxation, if it's over 3 meV lower. Another magnetic order may be lower still.", "tests": "Our sums gave free electrons' exact conductance within 1% in one, two and three dimensions, but they can miscount at a node or a small gap, usually upwards, unless the mesh there is very fine. Several metals' bulk conductances are within about 1% of those that a second code, our DFT code, gave by another method, and CoSi's and CuAl2's within 3%. A finer mesh moved most tested bulks' by at most about 1%. In six wires, of Cu, Ru, Mo, NiAl, CoSi and NbAs, a cutoff of 600 eV, 5 Å more vacuum or denser k-points in the self-consistent run moved r²SCAN's conductance by at most 1.3%, its excess energy by 0.2% and its work function by 0.09 eV (2%). Two other settings matter more. ", "lab_check": "The conductance hasn't been checked against measurements. The work functions missed our check, on 24 clean faces of ten elements, in films of 1.5 nm or more, against Derry, Kern and Worth's recommended values (as arXiv:1902.07811 quotes them). On average r²SCAN's were 0.28 eV (5.9%) off, PBEsol's 0.20 eV (4.2%) and RPBE's 0.41 eV (8.7%), mostly too low, where our mark was 5%. Their changes between faces were 38 to 43% off, against a mark of 35%, though about 89% had the right sign.", "doubts": ["Some of these results are doubtful; see the notes after them."], "results": {"r²SCAN": {"ballistic_conductance_along": {"[111]": {"in_quanta_of_2e2_over_h": 0.237, "per_area_of_the_cross_section_per_fOhm_m2": 0.0414, "the_bulk's_per_fOhm_m2": 0.0674, "over_the_bulk's": 0.614, "quanta_with_the_chemical_potential_shifted_by_eV": {"-0.2": 1.15, "-0.1": 0.834, "+0.1": 0.671, "+0.2": 1.43}, "percent_in_the_up_spin": 91, "conductivity_over_the_bulk's_if_all_states_had_one_lifetime": 0.512}}, "gap_eV": 0.07, "density_of_states_at_the_chemical_potential_per_eV_and_atom_of_the_conductor": 0.103, "the_bulk's_density_of_states": 0.141, "work_function_eV": 4.5, "excess_energy_eV_per_atom": 0.907, "excess_energy_per_nominal_surface_J_m2": 2.59, "moments_in_the_atoms'_spheres_muB": {"least": -0.06, "most": 1.84, "sum": 14.38}}, "PBEsol": {"lengths_scaled_by": 1.0007, "ballistic_conductance_along": {"[111]": {"in_quanta_of_2e2_over_h": 1.37, "per_area_of_the_cross_section_per_fOhm_m2": 0.24, "the_bulk's_per_fOhm_m2": 0.0779, "over_the_bulk's": 3.07, "quanta_with_the_chemical_potential_shifted_by_eV": {"-0.2": 1.36, "-0.1": 1.55, "+0.1": 1.41, "+0.2": 1.1}, "percent_in_the_up_spin": 44, "conductivity_over_the_bulk's_if_all_states_had_one_lifetime": 1.49}}, "density_of_states_at_the_chemical_potential_per_eV_and_atom_of_the_conductor": 0.835, "the_bulk's_density_of_states": 0.159, "work_function_eV": 4.63, "excess_energy_eV_per_atom": 1.035, "excess_energy_per_nominal_surface_J_m2": 2.95, "moments_in_the_atoms'_spheres_muB": {"least": -0.09, "most": 1.49, "sum": 6.64}}, "RPBE": {"lengths_scaled_by": 1.0161, "ballistic_conductance_along": {"[111]": {"in_quanta_of_2e2_over_h": 1.58, "per_area_of_the_cross_section_per_fOhm_m2": 0.268, "the_bulk's_per_fOhm_m2": 0.0771, "over_the_bulk's": 3.47, "quanta_with_the_chemical_potential_shifted_by_eV": {"-0.2": 0.963, "-0.1": 1.27, "+0.1": 1.46, "+0.2": 0.999}, "percent_in_the_up_spin": 47, "conductivity_over_the_bulk's_if_all_states_had_one_lifetime": 2.06}}, "density_of_states_at_the_chemical_potential_per_eV_and_atom_of_the_conductor": 0.868, "the_bulk's_density_of_states": 0.172, "work_function_eV": 4.42, "excess_energy_eV_per_atom": 0.821, "excess_energy_per_nominal_surface_J_m2": 2.27, "moments_in_the_atoms'_spheres_muB": {"least": -0.04, "most": 1.63, "sum": 9.69}}, "PBEsol+SOC": {"no_result": "It's magnetic in PBEsol, and we added spin–orbit coupling only where there are no moments."}}, "agreement_on_the_conductance_per_area": {"[111]": {"range_across_methods_as_percent_of_their_mean": 124, "it_is": "above the bulk's in some methods, and below it in others"}}, "inside_the_wire": {"about": "In r²SCAN. The shares of the conductance along [111] weigh each state by its projections on the atoms' spheres, which favour d orbitals.", "a_bond_joins_atoms_of_the_ideal_cut_within_A": 2.75, "percent_of_the_bulk's_bonds_lost": 32, "mean_change_in_a_bond's_length_percent": 0.2, "widest_distance_across_between_nuclei_A": 7.3, "percent_of_atoms_that_lost_a_bond": 88, "percent_of_the_conductance_on_those": 89}, "structure_in_r²SCAN": {"repeat_A": [[7.5921, 0.0, 0.0]], "currents'_directions": {"[111]": [1.0, 0.0, 0.0]}, "atoms_A": [["Si", 2.992, 4.778, 8.537], ["Co", 0.984, 4.9, 7.525], ["Si", 6.369, 4.903, 7.281], ["Co", 4.645, 3.475, 7.681], ["Si", 0.508, 6.329, 9.592], ["Co", 7.14, 3.103, 8.551], ["Si", 5.453, 4.449, 9.586], ["Co", 4.665, 6.18, 7.894], ["Co", 2.063, 2.546, 7.868], ["Si", 2.92, 3.655, 6.151], ["Co", 2.221, 6.928, 8.264], ["Si", 3.167, 6.478, 6.255], ["Si", 0.442, 2.995, 6.28], ["Co", 7.048, 7.123, 7.816], ["Si", 1.304, 3.317, 9.908], ["Co", 3.579, 3.12, 9.987], ["Co", 4.662, 4.966, 5.555], ["Co", 2.231, 5.258, 10.627], ["Si", 5.504, 1.934, 9.442], ["Co", 5.947, 6.623, 10.198], ["Si", 3.725, 6.854, 10.012], ["Co", 7.315, 4.643, 10.811], ["Si", 5.694, 2.994, 5.497], ["Si", 0.829, 6.766, 6.118], ["Co", 7.182, 4.817, 5.229], ["Si", 5.96, 6.824, 5.78], ["Si", 3.837, 1.274, 7.914], ["Co", 5.984, 1.4, 7.056], ["Si", 0.459, 1.008, 7.754], ["Co", 1.908, 5.152, 4.985], ["Co", 4.506, 5.004, 11.491], ["Si", 5.292, 8.205, 8.702]], "their_moments_muB": [-0.04, 0.95, -0.02, 0.46, -0.04, 0.41, -0.04, 0.27, 0.48, -0.02, 0.9, -0.03, 0.0, 0.38, -0.03, 1.1, 0.81, 1.15, 0.0, 1.21, -0.02, 1.38, -0.06, 0.0, 0.88, -0.03, 0.0, 1.27, 0.03, 1.2, 1.85, 0.04]}, "notes_on_the_results": {"doubts": ["An atom moved by 0.9 Å from the ideal cut, so this has partly rebuilt itself, and may no longer have the named faces or the crystal's packing.", "A start with moments didn't settle or gave no result, so a lower magnetic state may be missed.", "It has moments in r²SCAN, unlike the bulk in these runs. r²SCAN tends to overestimate a metal's moments, so they may be too large or spurious.", "In r²SCAN it has a gap, so only thermal carriers conduct, and their number is very unsure, as these functionals usually underestimate gaps. The work function is then counted from within that gap."]}, "run_times": ["r²SCAN relaxation of a bulk crystal, in VASP, 2 runs (8 atoms): 38 to 70 s each on 16 vCPUs (AMD EPYC).", "r²SCAN bands of a bulk crystal, in VASP (8 atoms): 986 s on 32 vCPUs (Intel Xeon).", "PBEsol relaxation of a bulk crystal, in VASP, 2 runs (8 atoms): 15 to 37 s each on 16 vCPUs (AMD EPYC).", "PBEsol bands of a bulk crystal, in VASP (8 atoms): 560 s on 32 vCPUs (AMD EPYC).", "RPBE relaxation of a bulk crystal, in VASP, 2 runs (8 atoms): 25 to 71 s each on 16 vCPUs (AMD EPYC).", "RPBE bands of a bulk crystal, in VASP (8 atoms): 476 s on 32 vCPUs (Intel Xeon).", "PBEsol bands with spin–orbit coupling of a bulk crystal, in VASP (8 atoms): 2,521 s on 32 vCPUs (AMD EPYC).", "PBEsol relaxation of a wire, in VASP, which ended unfinished, 2 runs (32 atoms): 918 to 1,220 s each on 32 vCPUs (AMD EPYC).", "PBEsol relaxation of a wire, in VASP, 2 runs (32 atoms): 308 to 377 s each on 32 vCPUs (AMD EPYC).", "r²SCAN relaxation of a wire, in VASP, 2 runs (32 atoms): 656 to 1,346 s each on 32 vCPUs (AMD EPYC).", "r²SCAN single point of a wire, in VASP, 4 runs (32 atoms): 416 to 3,508 s each on 32 vCPUs (AMD EPYC, Intel Xeon).", "r²SCAN relaxation of a wire, in VASP, which ended unfinished, 5 runs (32 atoms): 1,335 to 2,466 s each on 32 vCPUs (AMD EPYC).", "r²SCAN bands of a wire, in VASP (32 atoms): 3,324 s on 32 vCPUs (AMD EPYC).", "r²SCAN single point of a bulk crystal, in VASP (8 atoms): 146 s on 16 vCPUs (AMD EPYC).", "PBEsol bands of a wire, in VASP (32 atoms): 2,229 s on 32 vCPUs (AMD EPYC).", "PBEsol single point of a wire, in VASP (32 atoms): 544 s on 32 vCPUs (AMD EPYC).", "PBEsol single point of a bulk crystal, in VASP (8 atoms): 75 s on 16 vCPUs (AMD EPYC).", "RPBE bands of a wire, in VASP (32 atoms): 2,270 s on 32 vCPUs (AMD EPYC).", "RPBE single point of a wire, in VASP (32 atoms): 497 s on 32 vCPUs (AMD EPYC).", "RPBE single point of a bulk crystal, in VASP (8 atoms): 88 s on 16 vCPUs (AMD EPYC)."]}